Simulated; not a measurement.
{"formula": "C5H13ClN2O2S", "space_group": "P2_1/m", "property": "Bader charges", "method": {"name": "r²SCAN+rVV10, with Bader's analysis of the density", "program": "our DFT code", "known_error": "In our tests on over 100 crystals, our DFT code's and VASP's mean charges of an element differed by 0.01 e in the median, and by about 0.3 e at most, in perchlorates, where our DFT code's match a calculation with all the electrons."}, "notes": ["Sites are numbered by element in the order of the structure's list, and are given only where an element's atoms differ by 0.05 e or more.", "A Bader charge is not an oxidation state: in a salt it's usually smaller, and in an alloy it also counts how the atoms share the space.", "Our own script averages the atoms' charges, and gives any maximum of the density on a bond between two like atoms of a non-metal or metalloid to those atoms.", "The remaining notes are on the crystal's structure and ground state.", "In a crystal of molecules, the gap in r²SCAN+rVV10 was typically 35 to 45% narrower than by G₀W₀ in our tests."], "structure": {"cell": {"a": 5.996, "b": 9.018, "c": 7.88, "beta": 101.17}, "sites": [["C", "2e", 0.1091, 0.25, 0.497], ["C", "4f", 0.2487, 0.6134, 0.2861], ["C", "4f", 0.3803, 0.6143, 0.1409], ["H", "2e", 0.1778, 0.25, 0.3781], ["H", "2e", 0.5685, 0.25, 0.0579], ["H", "2e", 0.8421, 0.25, 0.0264], ["H", "4f", 0.0667, 0.6021, 0.2316], ["H", "4f", 0.16, 0.1498, 0.5718], ["H", "4f", 0.3045, 0.5181, 0.368], ["H", "4f", 0.3302, 0.5177, 0.0595], ["H", "4f", 0.4368, 0.1123, 0.8109], ["O", "4f", 0.257, 0.6124, 0.6575], ["N", "2e", 0.6705, 0.25, 0.9664], ["N", "2e", 0.7036, 0.25, 0.6096], ["S", "2e", 0.8107, 0.25, 0.4313], ["Cl", "2e", 0.1928, 0.25, 0.0684]], "relaxed_in": "r²SCAN+rVV10", "starting_structure": "a measured one from the Crystallography Open Database"}, "values": {"mean_charges_e": {"C": 0.19, "H": 0.15, "O": -1.39, "N": -1.22, "S": 3.11, "Cl": -0.77}, "charges_of_unlike_sites_e": {"C1": -0.24, "C2": 0.32, "C3": 0.29, "H1": 0.15, "H2": 0.48, "H3": 0.49, "H4": 0.05, "H5": 0.09, "H6": 0.08, "H7": 0.11, "H8": 0.07, "N1": -1.12, "N2": -1.32}, "mean_basin_volumes_Å3": {"C": 8.3, "H": 5.3, "O": 18.3, "N": 11.0, "S": 5.6, "Cl": 33.9}}, "ground_state": {"method": "r²SCAN+rVV10", "program": "our DFT code", "energy_above_hull_meV_per_atom": 175, "magnetic_order": "none"}, "run_times": {"this_property": ["Our DFT code, r²SCAN+rVV10 single point with Bader charges (48 atoms, 96 k-points): 15 s on 16 vCPUs (AMD EPYC)."]}}